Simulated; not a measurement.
{"formula": "TlAcNb2O7", "space_group": "P4/mmm", "property": "refractive index and optical absorption", "method": {"name": "r²SCAN by independent particles, moved to HSE06's gap, without excitons, local fields, phonons or spin–orbit coupling", "program": "dft", "known_error": "In our tests on 54 crystals with direct gaps over 1.2 eV, it missed the refractive index measured below the gap by 3% on average, while Abbe numbers were about a quarter too high, and absorption near the edge was often only half the measured."}, "notes": ["If p, d or f levels of Tl form a band edge, spin–orbit coupling mixes them, which can brighten a weak or forbidden transition, though not one that parity forbids, and can shrink the spread between polarisations.", "The onsets share the error of HSE06's gap. In our tests on 25 oxides of early transition metals to which it gave 2 to 4 eV, HSE06 missed the measured gap, mostly an edge of absorption, by 0.4 eV on average, and was usually too wide.", "The remaining notes are on the crystal's structure and ground state.", "The gap in r²SCAN is typically 20 to 30% too narrow, by our tests.", "With spin–orbit coupling a gap in r²SCAN is usually too narrow, so it needn't be nearer the real one than the gap without."], "caution": "Some of these results are doubtful; see the notes after them.", "values": {"refractive_index_at_long_wavelengths": 2.12, "electronic_permittivity": 4.5, "refractive_index_at_589_nm": 2.18, "refractive_index_at_589_nm_by_polarisation": {"across c": 2.16, "along c": 2.21}, "birefringence_at_long_wavelengths": 0.049, "birefringence_at_589_nm": 0.046, "abbe_number": 28, "onset_of_direct_absorption_at_1_per_μm_eV": 4.37, "onset_above_band_gap_eV": 1.27, "onset_of_direct_absorption_at_10_per_μm_eV": 5.12, "direct_absorption_at_589_nm_per_μm": 0, "efficiency_of_an_ideal_solar_cell_0.5_μm_thick_by_direct_absorption_percent": 0.4}, "structure": {"cell": {"a": 3.895, "c": 11.245}, "sites": [["Tl", "1a", 0, 0, 0], ["Ac", "1b", 0, 0, 0.5], ["Nb", "2h", 0.5, 0.5, 0.2891], ["O", "1d", 0.5, 0.5, 0.5], ["O", "2h", 0.5, 0.5, 0.1316], ["O", "4i", 0, 0.5, 0.3268]], "relaxed_in": "r²SCAN", "starting_structure": "a calculated one from the Alexandria database"}, "ground_state": {"method": "r²SCAN", "program": "dft", "energy_above_hull_meV_per_atom": 25, "magnetic_order": "none"}, "notes_on_the_results": {"notes": ["Every transition is moved up by 1.02 eV, which makes the least direct gap 3.33 eV, as in HSE06. The band gap in HSE06 is 3.09 eV, and without phonons nothing is absorbed between the two.", "The transition across r²SCAN's least direct gap, at Z, is weak: its Kane energy 2|p|²/m is 0.06 eV, as a mean over polarisations (0.08 across c and 0.00 along c). Several states lie at each end, and the Kane energy is summed over those at one end. The first transition at that point whose mean Kane energy is 1 eV or more lies 1.13 eV higher.", "Direct absorption that is under 1 per μm, but can still matter in a thick piece, begins at the least direct gap of 3.33 eV.", "Some polarisation reaches 1 per μm at 4.35 eV, and at 5.04 eV all of them do, a spread of 0.69 eV. By axis, it is first reached at 4.35 eV across c and 5.04 eV along c.", "Up to 10 eV, the mean ε₂, smoothed by 0.1 eV, has peaks of 7.0 at 6.8 eV, 6.3 at 7.6 eV and 5.0 at 8.7 eV.", "Sunlight (AM1.5G) offers 1.4 mA/cm² above the band gap of 3.09 eV, of which a film 500 nm thick on a mirror, with no reflection at its front, absorbs 0.2 by direct transitions. With only the radiative loss of a perfect absorber with that gap, a film's efficiency would be 0.4%.", "Spin–orbit coupling, which is left out, narrows the least direct gap by 0.16 eV, and may move the onsets by as much."]}, "run_times": {"this_property": ["HSE06 single point with band energies (11 atoms, 50 k-points, bands at 4 k-points): 22 s on 16 vCPUs (Intel Xeon).", "r²SCAN single point with independent-particle optics, 2 runs (11 atoms, 100 k-points): 22 s (1 k-point for the optics, 39 empty bands) and 3.4 min (58 empty bands, k·p interpolation between the k-points) on 4 vCPUs (Intel Xeon).", "Together these used 21 vCPU-minutes."]}}